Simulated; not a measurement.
{"step": "Ni(Me-amd)* → Ni(CH3NC(CH3)NCH2)* + H*", "abbreviations": {"Me-amd": "N,N'-dimethylacetamidinate, C4H9N2"}, "face": "NiSi(111)", "about": "Part of a network of reactions for the thermal atomic layer deposition of NiSi on itself. The slab was cut from the crystal at rev-vdW-DF2's lattice (a = 5.156, b = 3.364, c = 5.600 Å), and is 8.2 Å thick, with its lowest 57% of atoms held and Ni and Si outermost. In rev-vdW-DF2 it had the lowest surface energy, by only 1 to 3%, of 39 endings of 9 low-index faces that aren't polar, each in its smallest cell, at chemical potentials midway between those of the film's equilibria with its two neighbouring solids. In rev-vdW-DF2's tests of this slab with Cl, CO and an adatom, a finer k-mesh than the energies' moved an energy of adsorption by up to 0.01 eV (0.8%), a wider cell (where the site was the same) by 0.009 eV (0.7%), and more held layers by 0.03 eV (2.3%), where the percentages are of those energies' mean size.", "method": "Plane-wave PAW DFT in our DFT code. rev-vdW-DF2 made the structures and vibrations, from starts that learned potentials proposed, and r²SCAN+rVV10, optB88-vdW and RPBE are single points on those structures. optB88-vdW is close kin to rev-vdW-DF2, so their agreement shows little, and RPBE has no dispersion, so it binds large fragments too weakly. A star marks what is adsorbed. Each fragment is alone in its cell on a clean face, where a film that grows is crowded and rough. Energies are electronic, with no zero-point energy unless they say so. The slab is Ni42Si48, with its lowest 51 atoms held, in a cell of 1.16 nm² by 25 Å, with a dipole correction. Its k-mesh is 2×2 shifted for structures and 3×3 shifted for energies, which are extrapolated from a Gaussian smearing of 0.2 eV. Each energy had a search for lower electronic states. rev-vdW-DF2's also tested for a magnet, and the other methods have spin only where it found one. Wavenumbers are with the slab held still, so by the reduced mass the stretch of a bond to one of its atoms is too low, by up to about half where that atom is much the lighter. Reactants and products are each at their lowest found, and apart, from runs that aren't among those timed here. Atoms count as bonded within 1.22 times the sum of their covalent radii plus 0.1 Å, and hollows of different stacking aren't told apart.", "search": "The learned potential PET-MAD began 18 scans and 40 guesses with the bonds half made, and refined the lowest, which it also tried at 24 other places. Another learned potential climbed from 32 copies of the lowest tops. DFT tried 2 of the lowest paths, and a lower one may exist. Moves between sites and conformers are taken to be faster than the step. One calculator jumped between all these structures, which is the likely cause of any warning on its trajectory's energy.", "known_errors": ["Against 15 barriers of small molecules on Ru, Rh, Ir and NiAl, derived from measurements (three are those of functionals that match molecular beams, one of them RPBE), the mean absolute error was 0.41 eV (46% of the mean size) in rev-vdW-DF2, 0.50 (55%) in r²SCAN+rVV10, 0.35 (39%) in optB88-vdW and 0.16 (18%) in RPBE. On average rev-vdW-DF2 put the 7 from the gas 0.56 eV (77%) too low, the 5 splittings on the surface 0.29 eV (31%) too low and the 3 recombinations 0.28 eV (22%) too high. In rev-vdW-DF2, 29 differences between them of over 0.2 eV (0.87 on average) were 58% off, and 86% had the right sign. So rev-vdW-DF2 missed our pass mark (0.2 eV and 25%, with differences under 50% off and 85% right in sign). RPBE met it. Trends between faces are barely tested. No measured case had a halogen, a precursor or a large ligand, or was on Mo or a silicide.", "In all 26 whole reactions that were checked against tabulated enthalpies (of metal halides, carbonyls and RuO₄), all four methods put the way from the gaseous precursor to the film too far uphill, by a mean 1.6 to 1.9 eV a molecule (47% to 57% of the mean size). Their spread doesn't show this error, and how it's shared among the steps is unknown.", "A random 162 steps were searched again on PET-MAD alone, about three times as hard and from another seed. In rev-vdW-DF2 its top was over 0.1 eV lower (about 14% of a typical barrier) in 24, and that much higher in 11. Only 10 of the lower ones were converged saddles that lead to the products, and those were at most 0.5 eV lower.", "As a test of the program alone, VASP made r²SCAN+rVV10 single points on the same structures for 1099 steps of smaller fragments without spin. Its barriers differed from our DFT code's by a mean 0.004 eV (0.6% of their mean size), and by at most 0.03."], "outcome": "The top is a saddle that was converged on DFT's forces, with a negative curvature along its mode. DFT relaxations from its two sides gave the structures before and after it. Those could stop at 0.05 eV/Å, so either may be a shelf and no true minimum.", "top_above_the_reactants_eV": {"rev-vdW-DF2": 1.35, "r²SCAN+rVV10": 1.31, "optB88-vdW": 1.43, "RPBE": 1.48, "range": "0.17 eV, 12% of their mean size (0.12 eV without RPBE)"}, "reaction_energy_eV": {"rev-vdW-DF2": -0.38, "r²SCAN+rVV10": -0.54, "optB88-vdW": -0.41, "RPBE": -0.27, "range": "0.27 eV, 68% of their mean size (0.16 eV without RPBE)", "signs": "agree"}, "rates": {"about": "By transition-state theory, at kT/h over the highest in free energy of the top and the two sides, with no tunnelling, diffusion or count of equivalent paths. Where two fragments meet, a constant is per site, and is to be multiplied by both coverages. The adsorbate's atoms vibrate harmonically on a rigid slab, with imaginary modes and those under 50 cm⁻¹ raised to that, which understates the entropy of what is loosely bound.", "°C": [200, 300, 400], "forward": {"rev-vdW-DF2_zero_point_change_to_the_top_eV": -0.16, "rev-vdW-DF2_prefactor_over_the_top_at_300_°C_per_s": "5.0e+12", "log10_rate_constant_per_s": {"rev-vdW-DF2": [0.0, 2.3, 3.9], "r²SCAN+rVV10": [0.5, 2.7, 4.2], "optB88-vdW": [-0.8, 1.6, 3.3], "RPBE": [-1.4, 1.1, 2.9], "range": [1.9, 1.6, 1.3], "range_without_RPBE": [1.3, 1.1, 0.9]}}, "backward": {"rev-vdW-DF2_zero_point_change_to_the_top_eV": -0.05, "rev-vdW-DF2_prefactor_over_the_top_at_300_°C_per_s": "1.9e+13", "log10_rate_constant_per_s": {"rev-vdW-DF2": [-4.6, -1.4, 0.8], "r²SCAN+rVV10": [-6.0, -2.5, -0.1], "optB88-vdW": [-5.8, -2.4, 0.0], "RPBE": [-4.8, -1.6, 0.7], "range": [1.4, 1.1, 0.9], "range_without_RPBE": [1.4, 1.1, 0.9]}}}, "in_rev-vdW-DF2": {"apart": {"Ni(Me-amd)*": "Ni to 3 Ni and 3 Si; N to 1 Si", "Ni(CH3NC(CH3)NCH2)*": "Ni to 2 Ni and 3 Si; C to 1 Si; N to 1 Si", "H*": "H to 1 Si"}, "along_the_path": {"before": {"eV_against_the_top_on_the_structures_mesh": -0.94, "parting_C2–H4_Å": 1.1, "bonded": "Ni to 1 Ni and 3 Si; N to 1 Si"}, "top": {"eV_against_the_top_on_the_structures_mesh": 0.0, "parting_C2–H4_Å": 1.69, "bonded": "Ni to 1 Ni and 3 Si; N to 1 Si"}, "after": {"eV_against_the_top_on_the_structures_mesh": -0.19, "parting_C2–H4_Å": 2.29, "bonded": "Ni to 1 Ni and 3 Si; H to 1 Si; N to 1 Si"}}, "at_the_top": {"bonds_to_the_slab_Å": {"Ni1–Si(s)": [2.29, 2.34, 2.35], "Ni1–Ni(s)": [2.57], "N12–Si(s)": [1.84]}, "own_bonds_Å": {"Ni1–C2": 1.99, "Ni1–H4": 1.51, "Ni1–N6": 1.88, "C2–N6": 1.39, "N6–C7": 1.31, "C7–C8": 1.51, "C7–N12": 1.36, "N12–C13": 1.47}, "bader_charge_e": -0.72, "bader_charges_e": {"Ni1": -0.06, "C2": 0.32, "N6": -1.21, "C7": 1.07, "C8": 0.03, "N12": -1.38, "C13": 0.31}, "work_function_eV": {"clean": 4.92, "with_it": 3.43}, "d_band_centre_of_the_bonded_atoms_when_clean_eV": -1.9, "largest_move_of_a_slab_atom_Å": 0.23, "wavenumbers_cm-1": "849i 39 78 108 114 122 150 165 174 195 209 256 267 340 383 426 484 539 547 662 833 851 977 1003 1053 1058 1089 1114 1118 1186 1340 1359 1410 1421 1425 1430 1446 1449 1558 1877 2913 2954 2959 2986 3006 3009 3036 3055", "structure_Å": "Ni1 0.00 0.00 0.97; C2 -0.02 -0.49 2.90; H3 0.21 -1.53 3.18; H4 1.23 -0.35 1.78; H5 0.40 0.27 3.58; N6 -1.26 -0.23 2.35; C7 -2.48 -0.55 2.71; C8 -2.73 -1.01 4.12; H9 -3.23 -0.22 4.71; H10 -1.78 -1.25 4.62; H11 -3.38 -1.90 4.13; N12 -3.53 -0.45 1.86; C13 -4.88 -0.43 2.42; H14 -5.57 0.01 1.69; H15 -5.25 -1.44 2.67; H16 -4.92 0.20 3.32; Si(s) -1.08 -1.34 -0.62; Ni(s) -1.79 1.01 -0.57; Si(s) 0.32 1.91 -0.36; Si(s) 1.93 -0.29 -0.23; Si(s) -3.36 -0.53 0.03"}}, "run_times": ["a search for a fragment's poses with the learned potential PET-MAD (106 atoms): 1,062 s on 16 vCPUs (AMD EPYC).", "a search for a step's saddles with the learned potential PET-MAD (106 atoms): 1,915 s on 16 vCPUs (Intel Xeon).", "rev-vdW-DF2 search for a saddle and its ends in our DFT code, with the learned potential PET-MAD choosing the steps (106 atoms): 592 s on 16 vCPUs (AMD EPYC).", "rev-vdW-DF2 relaxation of a slab in our DFT code (90 atoms): 40 s on 16 vCPUs (AMD EPYC).", "rev-vdW-DF2 single point on a slab in our DFT code, with a search for lower electronic states, 3 runs (90 to 106 atoms): 27 to 337 s each on 16 vCPUs (AMD EPYC).", "r²SCAN+rVV10 single point on a slab in our DFT code, with a search for lower electronic states, 2 runs (90 to 106 atoms): 126 to 414 s each on 16 vCPUs (AMD EPYC, Intel Xeon).", "optB88-vdW single point on a slab in our DFT code, with a search for lower electronic states, 2 runs (90 to 106 atoms): 44 to 53 s each on 16 vCPUs (AMD EPYC).", "RPBE single point on a slab in our DFT code, with a search for lower electronic states, 2 runs (90 to 106 atoms): 29 to 41 s each on 16 vCPUs (AMD EPYC).", "searches for saddles and their ends with a learned potential, and not DFT (106 atoms): 19 s on one shared H100.", "rev-vdW-DF2 force constants of an adsorbate by finite differences in our DFT code, 3 runs (106 atoms): 585 to 1,086 s each on 16 vCPUs (AMD EPYC, Intel Xeon)."]}